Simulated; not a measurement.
{"formula": "RbNdTa2O7", "space_group": "P4/mmm", "property": "large polarons", "method": {"name": "r²SCAN, by Fröhlich's model and Feynman's solution of it, from the band masses, the Born charges and the vibrations at Γ", "program": "our DFT code", "known_error": "In our tests on six simple semiconductors and halides, the electrons' coupling lay within 20% of the value that follows from measurements in five (listed by Devreese, arXiv:cond-mat/0004497) and was half of it in CuCl (whose measured phonon we took from memory), and holes, edges of d or f bands and compounds of Pb, Bi or Po weren't tested; none of those tests used our PAW files with 4f in the core."}, "notes": ["The values leave out spin–orbit coupling.", "The remaining notes are on the crystal's structure and ground state.", "Nd is calculated as trivalent, with its 4f electrons held in the core, so their moment and levels are left out. Its PAW file is pslibrary's, regenerated with an added f projector that was set by agreement with VASP.", "The gap in r²SCAN is usually too narrow, but the 4f levels that are left out, above all Pr's and Tb's, can really lie inside a wide gap, and make the real one narrower still.", "The ground state's values with spin–orbit coupling are our DFT code's without it, plus the changes that VASP finds in r²SCAN, since our DFT code can't add it with our PAW files that hold 4f electrons in the core."], "caution": "Some of these results are doubtful; see the notes after them.", "structure": {"cell": {"a": 3.864, "c": 11.187}, "sites": [["Rb", "1a", 0, 0, 0], ["Nd", "1b", 0, 0, 0.5], ["Ta", "2h", 0.5, 0.5, 0.2985], ["O", "1d", 0.5, 0.5, 0.5], ["O", "2h", 0.5, 0.5, 0.1388], ["O", "4i", 0, 0.5, 0.3381]], "relaxed_in": "r²SCAN", "starting_structure": "a calculated one from the Open Quantum Materials Database"}, "values": {"electron_frohlich_coupling": null, "electron_polaron_binding_meV": null, "electron_polaron_mass_m_e": null, "hole_frohlich_coupling": null, "hole_polaron_binding_meV": null, "hole_polaron_mass_m_e": null, "mean_longitudinal_polar_phonon_meV": null}, "ground_state": {"method": "r²SCAN", "program": "our DFT code", "energy_above_hull_meV_per_atom": 42, "magnetic_order_without_4f_moments": "none"}, "notes_on_the_results": {"notes": ["A vibration at Γ is imaginary, at 32i cm⁻¹, so the crystal would distort. That vibration's kinetic energy is 73% Nd and 18% O. The model can't be solved with that vibration. ε∞, which doesn't depend on the vibrations, is 3.83."]}, "run_times": {"this_property": ["Our DFT code, r²SCAN DFPT Γ-point phonons, permittivity and Born charges with their ground state (11 atoms, 100 k-points, 400-point k-mesh for the field's response in a reduced basis, 784-point k-mesh for the sum of the electric susceptibility): 2.3 min on 16 vCPUs (AMD EPYC).", "Our DFT code, r²SCAN single point with band energies, 5 runs (11 atoms, 50 k-points): from 8 s (bands at 3 k-points) to 25 s (bands at 49 k-points) on 4 vCPUs (Intel Xeon), summing to 84 s.", "Together these used 42 vCPU-minutes."]}}